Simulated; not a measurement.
{"formula": "YSc3Pt4", "space_group": "P4/mmm", "property": "plasma frequency and Fermi velocity", "method": {"name": "r²SCAN", "program": "The DFT code and BoltzTraP2 26.3.1", "known_error": "In our tests on 28 metals, its plasma frequencies missed the measured ones by 13% in the median and were mostly too high, most of all in the magnets Fe and FeSn, at 1.7 and 2.6 times the measured."}, "notes": ["BoltzTraP2 interpolated the bands from 847 irreducible k-points. The sums over the Fermi surface are at 300 K, without spin–orbit coupling. The plasma frequency is Drude's, unscreened. All electrons are taken to have one mean free path λ, which isn't calculated. Correlations that make electrons heavier are left out."], "structure": {"cell": {"a": 4.716, "c": 6.686}, "sites": [["Y", "1a", 0, 0, 0], ["Sc", "1b", 0, 0, 0.5], ["Sc", "1c", 0.5, 0.5, 0], ["Sc", "1d", 0.5, 0.5, 0.5], ["Pt", "4i", 0, 0.5, 0.2638]], "relaxed_in": "r²SCAN", "starting_structure": "a calculated one from the Alexandria database"}, "values": {"plasma_frequency_eV": 6.65, "rms_fermi_velocity_1e5_m_per_s": 7.61, "resistivity_times_mean_free_path_1e-16_ohm_m2": 8.72, "lowest_plasma_frequency_eV": 6.63, "highest_plasma_frequency_eV": 6.65, "resistivity_times_mean_free_path_along_best_axis_1e-16_ohm_m2": 8.66, "resistivity_times_mean_free_path_along_worst_axis_1e-16_ohm_m2": 8.75}, "ground_state": {"method": "r²SCAN", "program": "dft", "energy_above_hull_meV_per_atom": 58, "magnetic_order": "none"}, "notes_on_the_results": {"notes": ["The plasma frequency is 6.65 eV in the ab plane and 6.63 along c, with a root mean square of 6.65. On their own k-mesh, these sums have 0.54 states per eV and atom at the Fermi level.", "The resistivity times λ is 8.75 × 10⁻¹⁶ Ω m² in the ab plane and 8.66 along c, with a harmonic mean of 8.72."]}, "run_times": {"this_property": ["r²SCAN single point with band energies, 2 runs (8 atoms, 294 k-points): 10 s (bands at 60 k-points) and 10 s (bands at 144 k-points) on 4 vCPUs (AMD EPYC).", "r²SCAN single point with band energies, 5 runs (8 atoms, 294 k-points): from 8 s (bands at 320 k-points) to 16 s (bands at 847 k-points) on 16 vCPUs (AMD EPYC), summing to 59 s.", "BoltzTraP2, band interpolation and Boltzmann transport, 4 runs (8 atoms, 7 bands): from 9 s (144 irreducible k-points) to 15 s (847 irreducible k-points) on 4 vCPUs (Intel Xeon), summing to 45 s.", "Together these used 20 vCPU-minutes."]}}